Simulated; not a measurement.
{"formula": "Ti2GeSi3", "space_group": "C222_1", "property": "dilute substitutional solute", "of": {"solute": "Sb"}, "method": {"name": "r²SCAN supercell, relaxed in a fixed cell and corrected for its strain", "program": "dft", "known_error": "In pure non-magnetic metals, plain r²SCAN missed 22 measured heats of solution by 0.13 eV on average and up to 0.5, 32 changes of volume by 0.6 Å³ and up to 3.8, with transition metals' the worst, and 18 bindings with a vacancy by 0.07 eV and up to 0.2, and all three heats at saturation were 0.3 to 0.7 eV too high; no compound was checked."}, "notes": ["One atom of Sb took the place of one of Ge or Si or Ti in a supercell of 48 atoms that repeats every 9.6 Å, and the atoms were relaxed in the fixed cell. Each of five unlike sites was calculated.", "No site between the atoms was calculated. Each relaxation kept its starting symmetry, so a lower form with less would have been missed. Zero-point motion and the entropy of vibrations are left out.", "An element's sites are numbered in the order in which the structure lists them."], "structure": {"cell": {"a": 4.843, "b": 8.335, "c": 8.581}, "sites": [["Ti", "4a", 0.2472, 0, 0], ["Ti", "4b", 0, 0.751, 0.25], ["Ge", "4b", 0, 0.4146, 0.25], ["Si", "4b", 0, 0.0873, 0.25], ["Si", "8c", 0.244, 0.1638, 0.4968]], "relaxed_in": "r²SCAN", "starting_structure": "an ordered model of a disordered alloy, made by putting other elements into a structure from the Materials Project or the Crystallography Open Database and relaxing it with the learned potential PET-OMat"}, "values": {"replaces": "Ge", "heat_of_solution_from_its_element_eV": 0.72, "chemical_potential_of_the_replaced_atom_for_that_heat_from_its_element_eV": 0.0, "heat_of_solution_at_saturation_eV": 0.72, "change_of_volume_Å3_per_solute_atom": 7.2}, "ground_state": {"method": "r²SCAN", "program": "dft", "energy_above_hull_meV_per_atom": 65, "magnetic_order": "none"}, "notes_on_the_results": {"notes": ["Its heat of solution on Ge is 0.72 eV, counted from rhombohedral Sb (space group R-3m). That is for the growth of the host that favours the solute most, with a chemical potential, counted from the element at 0 K, of 0.00 eV for Ge, in equilibrium with solid TiSi₂ from the Materials Project and solid TiSi from the Materials Project. It would be 0.85 eV on Si2, 0.96 eV on Si1, 4.00 eV on Ti1 and 4.05 eV on Ti2, in the growth that favours each. None of the compounds of Sb that were calculated would form first in that growth, so the heat at saturation is the same. The higher that is, the less dissolves. The host lies 65 meV per atom above its competing phases, which set the chemical potentials. Its own atoms' are on average that much higher, and one element's may be several times that, which would shift the heats.", "Relaxing moves the nearest atoms: 5 Ti by 0.04 Å outwards on average; 5 Si by 0.09 Å outwards on average. By the cell's stress and the host's bulk modulus, each atom of Sb would swell the crystal by 7.2 Å³, or 50% of a mean atom's volume. For the fixed cell's strain, 0.02 eV has been taken off its energy there. No moment was put on the solute."]}, "run_times": {"this_property": ["Choice of a supercell: 3 s on 16 vCPUs (AMD EPYC).", "r²SCAN single point, 13 runs: from 13 s (12 atoms, 864 k-points) to 3.2 min (48 atoms, 6×6×6 k-mesh) on 16 vCPUs (AMD EPYC), summing to 18 min.", "r²SCAN relaxation in a fixed cell, 10 runs (48 atoms, 3×3×3 k-mesh): from 31 s (5 steps) to 49 s (6 steps) on 16 vCPUs (AMD EPYC), summing to 6.4 min.", "Together these used 6.5 vCPU-hours.", "Its runs, timed or not, include those on the perfect crystal, but not any shared ones behind its elements' energies and its competing phases."]}}